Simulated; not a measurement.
{"film": "amorphous Ga–Zn oxide (Ga:Zn = 2:1)", "defect": "an oxygen vacancy", "method": "Plane-wave PAW DFT in VASP 6.6.1, with the potentials In_d, Ga_d_GW, Zn, O and H, at 450 eV, in a periodic amorphous cell of about 72 metal atoms, made self-consistent at the one k-point (¼, ¼, ¼). Each run begins with a rough one in PBEsol, which in a charged cell gives a BRMIX warning, as it starts from neutral atoms. Every run is a single point at a structure that r²SCAN relaxed in our DFT code, in a cell that a learned potential had quenched. A defect's structure is a minimum from a search about one site. It needn't be the lowest there, nor its charge the stable one. The cell has one defect for about 100 O, and a uniform background cancels any charge. Its O are matched to the perfect film's by the least movement, which also names any vacant site, and a distance from the defect is from the nearest of that site and its H. r²SCAN and LAK are meta-GGAs, and HSE06 is a screened hybrid. A shift is a core electron's binding energy, as XPS sees it, less its element's mean in the perfect cell. An initial-state shift has no hole, and is that of the depth of r²SCAN's 1s level, for the metals too. A shift with the hole comes from the cost in total energy of taking an electron from one atom's O 1s, In 3d, Ga 2p or Zn 2p shell and out of the cell, while the valence electrons relax, without spin, and the atoms and the other core electrons are held. That cost less the 1s level's depth is set against its mean over eight O, or two atoms of that metal, drawn at random from the perfect cell, and the difference is added to the initial-state shift. A defect's cell is aligned with the perfect one on the levels of the half of the atoms that lie furthest from the defect. The atoms described are any hydroxyl's O, the nearest metal to any H on metal and, where electrons are trapped, the nearby metal or pair of metals whose spheres gain most s electrons in r²SCAN. Beside an H, those must also match the metals that hold the electrons in our DFT code. If that leaves no O or no metal, the most changed one is added, which is that within 4 Å whose 1s level the defect moves most, up or down. In, Ga and Zn count as bonded to O within 2.65, 2.35 and 2.5 Å, and to H within 2.45, 2.2 and 2.25, and H to O within 1.3.", "film's_making": "The film is modelled by 8 cubic, periodic and stoichiometric cells of 168 atoms, with no surface and no hydrogen of their own. A learned potential cooled each from a melt, at 10 K/ps from 1,900 to 700 K, at no pressure. r²SCAN relaxed the cells to zero pressure, though a cube keeps a shear stress of about 1 GPa, and aged them: it put a vacancy (neutral, and +2) or a proton at each O, or a hydride beside each metal atom, relaxed, undid that and relaxed again, and kept any form that was over 0.04 eV lower with no O–O or metal–metal bond. A wider search can still find lower ones. A sputtered or ALD film isn't made so, and its structure may differ.", "known_errors": "An initial-state shift can have the wrong sign beside a defect: in our first 450 or so defects, r²SCAN's hole added 0.4 to 1.0 eV at a hydroxyl, and took 0.3 to 1.0 eV from a metal with trapped electrons, 0.2 ± 0.1 from a hydride's metal and 0.1 ± 0.2 from an O beside a vacancy. Beside a charged defect that was alone, with no free carriers, the shifts would be roughly 0.2 eV higher for each positive charge and lower for each negative one, which can be 100% of them, and that isn't added. The few drawn atoms leave the zero of the shifts with a hole unsure by about 0.04 eV, or 8% of a shift of 0.5 eV. In five defects' cells, a cutoff of 600 eV or four k-points moved r²SCAN's shifts by at most 0.01 eV, or 2% of their mean size. Between gases, such shifts were within about 5% of those of PySCF with all electrons, though each metal had only two or three gases. No larger cell was tried, and no second code has repeated a film.", "lab_check": "Against hydroxyls' measured O 1s shifts in eight crystalline hydroxides and oxyhydroxides, r²SCAN's were 14% (0.16 eV) off on average, mostly too small, which passes our bar of 25%. LAK's and HSE06's were 12% off. In amorphous InGaZnO₄, ZnGa₂O₄ and ZnAl₂O₄, seven separations of O 1s from a metal's line, less the same in that metal's own oxide, were 92% (0.23 eV) off in r²SCAN, which misses that bar, though the sources themselves scatter by 0.1 to 0.3 eV. The shifts of metal–metal bonds in GaSe and InSe had the right sign and were 33% too small, but are too few for a test. No shift at a vacancy or a hydride was checked.", "series": "XPS shifts: oxygen vacancies in amorphous Ga–Zn oxide (Ga:Zn = 2:1)", "cell": {"name": "cell 6, site 94", "atoms_with_no_defect": "Ga48 Zn24 O96", "side_Å": 12.84, "film's_density_g/cm³": 5.08}, "charge": "0", "metals_about_the_vacant_site_in_the_perfect_film": "Ga2Zn", "atoms_within_4_Å_of_the_defect_or_described_below,_by_their_numbers_in_this_cell,_xyz_in_Å": "the vacant site: 0.00 0.00 0.00; Ga 21: 0.62 0.63 -1.12; Ga 46: -1.65 -0.02 0.12; Zn 62: 1.59 -1.18 0.83; O 123: 2.34 0.01 -0.66; O 162: -0.04 -1.85 1.92; O 106: 0.28 -0.06 -2.90; O 110: -2.39 -1.78 0.24; O 142: 0.85 2.44 -1.53; O 154: -2.54 0.84 1.60; O 103: -2.80 0.28 -1.39; O 145: -1.87 2.62 -0.39; O 127: 2.46 -0.13 2.25; O 74: 1.90 -2.73 -0.22; Ga 19: -1.42 -2.93 1.35; Ga 23: -2.35 2.67 1.34; Zn 52: -1.32 -1.51 -3.24; Zn 67: 0.46 -3.60 -1.18; O 117: -0.70 3.15 2.08; O 105: -0.13 0.39 3.91; Ga 42: 0.33 -1.44 3.65", "atoms": [{"line": "O 1s of atom 123", "is": "the most changed O within 4 Å", "neighbours_(and_how_many_O_each_metal_has)": "Ga at 1.84 Å (4 O), Ga at 1.89 Å (3 O), Zn at 2.05 Å (4 O)", "from_the_defect_Å": 2.44, "in_the_perfect_film": "Ga at 1.80 Å (4 O), Ga at 1.83 Å (4 O)", "moved_from_there_Å": 0.77, "initial-state_shift_in_r²SCAN_eV": -0.1, "of_which_the_change_from_the_perfect_film_eV": 0.38, "shift_with_the_hole_eV": {"r²SCAN": -0.31, "LAK": -0.31, "HSE06": -0.31}}, {"line": "Ga 2p of atom 46", "is": "a metal with a share of the trapped electrons", "neighbours": "O at 1.91, 1.92 and 1.94 Å; nearest metal Ga at 2.67 Å", "from_the_defect_Å": 1.65, "in_the_perfect_film": "O at 1.85, 1.88, 1.89 and 1.89 Å; nearest metal Ga at 2.98 Å", "moved_from_there_Å": 0.21, "s_electrons_gained_in_r²SCAN": 0.1, "initial-state_shift_in_r²SCAN_eV": 0.26, "of_which_the_change_from_the_perfect_film_eV": 0.1, "shift_with_the_hole_eV": {"r²SCAN": -0.24, "LAK": -0.21, "HSE06": -0.27}}, {"line": "Ga 2p of atom 21", "is": "a metal with a share of the trapped electrons", "neighbours": "O at 1.87, 1.89 and 1.94 Å; nearest metal Ga at 2.67 Å", "from_the_defect_Å": 1.43, "in_the_perfect_film": "O at 1.83, 1.84, 1.86 and 1.89 Å; nearest metal Zn at 2.96 Å", "moved_from_there_Å": 0.53, "s_electrons_gained_in_r²SCAN": 0.07, "initial-state_shift_in_r²SCAN_eV": 0.16, "of_which_the_change_from_the_perfect_film_eV": 0.42, "shift_with_the_hole_eV": {"r²SCAN": -0.32, "LAK": -0.34, "HSE06": -0.35}}], "other_atoms_within_4_Å": {"columns": "the atom (and its neighbours), its distance from the defect in Å, its initial-state shift in r²SCAN, and the change in that from the perfect film, in eV", "rows": ["Zn 62 (4 O) 2.14 0.39 0.47", "O 162 (Ga2Zn) 2.66 0.29 0.18", "O 106 (Ga2Zn2) 2.92 0.33 -0.01", "O 110 (Ga3) 2.99 -0.20 -0.08", "O 142 (Ga2Zn) 3.00 -0.35 -0.06", "O 154 (Ga2Zn) 3.12 0.17 -0.11", "O 103 (Ga3) 3.14 0.18 -0.18", "O 145 (Ga2Zn) 3.24 -0.75 -0.15", "O 127 (Ga2Zn) 3.33 0.36 0.01", "O 74 (GaZn2) 3.33 -0.22 0.03", "Ga 19 (4 O) 3.52 0.03 0.04", "Ga 23 (4 O) 3.80 -0.11 -0.08", "Zn 52 (4 O) 3.81 0.22 -0.03", "Zn 67 (4 O) 3.81 -0.12 0.04", "O 117 (Ga3) 3.84 0.63 0.00", "O 105 (Ga3) 3.93 0.32 -0.06", "Ga 42 (4 O) 3.94 0.25 0.06"]}, "initial-state_shifts_in_r²SCAN_of_the_cell's_95_O": {"mean_change_from_the_perfect_film_of_the_12_within_4_Å_eV": 0.0, "greatest_eV": {"here": 0.88, "at_the_same_sites_in_the_perfect_film": 0.83}, "number_over_+0.8_eV": {"here": 2, "at_the_same_sites_in_the_perfect_film": 2}}, "mean_seconds_for_one_hole_on_16_vCPUs,_with_the_last_two_starting_from_r²SCAN's_orbitals": {"the start in PBEsol": 294, "r²SCAN": 382, "LAK": 380, "HSE06": 3085}, "run_times": ["r²SCAN ground state, with core levels and field gradients, in VASP, 2 runs (167 to 168 atoms): 411 to 602 s each on 16 vCPUs (Intel Xeon).", "single points with a core hole in r²SCAN, then LAK, then HSE06, in VASP, 3 runs (167 atoms): 3,028 to 4,995 s each on 16 vCPUs (AMD EPYC, Intel Xeon).", "LAK ground state, with core levels and field gradients, in VASP (167 atoms): 849 s on 16 vCPUs (AMD EPYC).", "HSE06 ground state, with core levels and field gradients, in VASP (167 atoms): 2,778 s on 16 vCPUs (AMD EPYC)."]}